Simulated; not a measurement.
{"material": "amorphous Sb₃₉Ge₂₁Se₄₀", "family": "infrared chalcogenide glasses", "design": {"base": "Se", "second": "Sb", "second_percent": 39, "third": "Ge", "third_percent": 21, "fourth": null, "fourth_percent": 0}, "nominal_atomic_percent": {"Ge": 21.0, "Sb": 39.0, "Se": 40.0}, "method": "One cell of this glass, which learned potentials quenched from the melt and DFT then relaxed. One cell's values scatter about the glass's. The melts were cooled under a load, which was chosen to bring six trial glasses near their measured densities. So fast a quench leaves more disorder than a real glass has, and the composition may really crystallise or unmix. VASP then calculated the cells in r²SCAN+rVV10 at one k-point, without spin. A cell counts as relaxed if no force is over 0.15 eV/Å. A learned potential proposes how the ions follow a strain or a field, and directions in which it slides are pinned. That can leave one cell's modulus a fifth too high. The moduli are Voigt's averages, an upper bound. Neighbours are counted within 0.4 Å of the sum of their covalent radii but not across four-membered rings, and their means are over the atoms. The mean bond length averages each kind of bond's median. The formation energy is from the elements' crystals and molecules, whose runs had their own cutoff and k-meshes, with no correction. The electrons' responses are plain r²SCAN's. The spectrum is of independent electrons on a finer mesh, with the empty bands raised by HSE06's shift. Tauc's line is fitted where α is 100,000 to 400,000 per cm. The index is at 1550 nm, from that spectrum alone. The index leaves out the defects' absorption, below the Tauc gap or under 0.25 eV in r²SCAN. A nearly gapless cell's index can be a fifth from the others'.", "check_against_measurements": {"summary": "Against measurements on chalcogenide films and glasses, this method's mean error, and its root-mean-square error in a change, were: density 3% low and 4% (32 cases, and 1 with no value); Young's modulus 14% low and 20% (32 cases); index 7% high and 11% (18 cases); dielectric constant κ 4% high and 24% (8 cases, and 2 with no value); Tauc gap 22% low and 29% (27 cases). Over amorphous materials of all sorts, they were 1% high and 2% for 50 bond lengths, and 1% high and 13% for 53 coordination numbers. Between like materials the Tauc gap did no better than predicting no change. There were too few cases to judge dielectric constant κ. No formation energy or thermal conductivity was compared.", "properties": {"density": {"bar": "met", "least_change_taken_as_resolved": "10%"}, "Young's modulus": {"bar": "missed, with an error in a change of 20%, against a bar of 13% and 44% for predicting no change", "least_change_taken_as_resolved": "22%"}, "refractive index": {"bar": "missed, with an error in a change of 11%, against a bar of 3.5% and 22% for predicting no change", "least_change_taken_as_resolved": "13%"}, "mean bond length": {"bar": "missed, with an error in a change of 2.7% among films, against a bar of 2% and 22% for predicting no change", "least_change_taken_as_resolved": "4%"}, "mean coordination number": {"bar": "missed, with an error in a change of 13% (15% among films), against a bar of 10% and 69% for predicting no change", "least_change_taken_as_resolved": "17%"}}, "failed": {"Tauc gap, between like materials": "an error in a change of 29%, against a bar of 9% and 24% for predicting no change"}}, "atoms_in_the_cell": {"Ge": 21, "Sb": 40, "Se": 41}, "density_g_per_cm3": 5.33, "youngs_modulus_gpa": 25.939, "mean_coordination": 2.902, "mean_bond_length_angstrom": 2.64, "formation_energy_ev_per_atom": -0.069, "static_dielectric_constant": 29.067, "refractive_index": 4.27, "tauc_gap_ev": 0.638, "bulk_modulus_gpa": 20.192, "shear_modulus_gpa": 10.086, "electronic_dielectric_constant": 16.279, "hse06_gap_between_levels_at_gamma_ev": 0.877, "failures": [], "structure_from_the_learned_potential": {"cubic_cell_side_angstrom": 14.409, "positions_angstrom": {"Ge": [[6.008, 9.402, 9.189], [3.96, 10.736, 1.603], [0.718, 7.134, 7.115], [7.289, 9.871, 13.311], [2.849, 2.654, 14.041], [9.32, 12.525, 11.677], [7.832, 9.192, 10.843], [5.968, 11.832, 12.215], [14.047, 8.418, 4.001], [3.28, 8.93, 0.014], [9.214, 13.351, 1.186], [13.481, 14.269, 11.058], [2.051, 13.368, 9.644], [7.91, 4.872, 6.858], [11.026, 14.154, 10.875], [14.37, 11.018, 0.895], [9.332, 12.293, 4.764], [1.522, 2.705, 10.63], [5.979, 8.212, 2.232], [0.222, 5.759, 9.052], [11.249, 11.471, 8.518]], "Sb": [[1.851, 9.497, 7.457], [11.992, 5.131, 9.147], [7.73, 7.098, 0.071], [8.462, 7.47, 6.656], [6.229, 12.182, 1.283], [5.568, 3.081, 2.594], [8.332, 5.421, 2.553], [11.785, 7.043, 1.141], [9.377, 5.651, 12.565], [5.254, 6.18, 13.277], [2.218, 11.329, 11.446], [1.239, 10.415, 4.797], [14.327, 12.447, 12.79], [9.377, 1.857, 13.797], [12.995, 13.397, 3.0], [10.975, 7.705, 8.201], [2.722, 3.547, 2.152], [0.816, 6.099, 3.223], [13.055, 2.578, 6.095], [12.512, 10.581, 11.499], [13.767, 12.502, 5.621], [12.82, 4.8, 4.167], [11.16, 7.996, 12.87], [5.102, 1.383, 13.491], [9.724, 7.533, 4.035], [0.792, 7.183, 11.24], [1.774, 14.043, 5.096], [4.817, 0.334, 1.757], [7.815, 1.577, 4.888], [11.673, 1.438, 3.762], [14.317, 5.955, 0.443], [5.117, 2.562, 8.079], [8.229, 3.801, 9.316], [12.763, 7.178, 5.939], [1.911, 0.757, 2.175], [13.087, 3.323, 0.051], [4.124, 7.978, 6.455], [12.737, 5.849, 11.908], [6.78, 11.48, 4.107], [5.75, 12.937, 7.632]], "Se": [[1.695, 3.913, 8.619], [2.475, 5.964, 5.991], [8.686, 7.026, 10.274], [14.253, 13.747, 8.864], [4.509, 8.693, 12.418], [10.706, 12.054, 2.754], [9.529, 11.102, 13.546], [3.867, 12.627, 13.124], [1.971, 12.012, 1.926], [3.056, 12.966, 7.472], [5.682, 13.771, 5.106], [10.504, 10.776, 6.181], [6.071, 6.18, 3.595], [6.278, 3.577, 0.12], [8.264, 9.359, 2.844], [14.158, 9.257, 9.99], [13.734, 2.627, 2.473], [5.772, 4.052, 10.102], [8.329, 1.118, 2.33], [3.595, 6.69, 0.857], [4.925, 11.376, 10.032], [13.666, 2.249, 11.172], [9.824, 0.06, 5.637], [9.389, 3.786, 5.288], [4.259, 9.433, 3.6], [5.653, 4.283, 6.217], [6.322, 10.402, 6.988], [12.628, 9.264, 2.297], [10.274, 1.968, 11.302], [2.332, 4.222, 12.296], [1.162, 0.963, 14.072], [7.326, 13.839, 11.876], [3.098, 0.938, 10.59], [10.691, 13.886, 8.564], [4.695, 7.47, 8.986], [7.523, 1.494, 8.204], [8.92, 11.129, 9.715], [10.542, 3.99, 0.505], [0.953, 9.212, 13.948], [11.126, 0.069, 0.027], [1.183, 2.045, 5.668]]}}, "structure_relaxed_by_dft": {"cubic_cell_side_angstrom": 14.424, "positions_angstrom": {"Ge": [[6.013, 9.38, 9.176], [4.004, 10.791, 1.518], [0.806, 7.104, 6.993], [7.231, 9.892, 13.299], [2.837, 2.719, 14.019], [9.246, 12.539, 11.703], [7.821, 9.196, 10.889], [5.85, 11.808, 12.128], [14.141, 8.437, 3.829], [3.376, 8.917, 14.366], [9.205, 13.505, 1.333], [13.404, 14.355, 11.038], [1.852, 13.364, 9.67], [8.02, 4.919, 6.998], [10.941, 14.207, 11.001], [0.008, 10.926, 0.779], [9.367, 12.235, 4.794], [1.484, 2.751, 10.612], [6.016, 8.245, 2.251], [0.21, 5.799, 8.944], [11.351, 11.559, 8.663]], "Sb": [[1.973, 9.434, 7.423], [11.985, 5.159, 9.096], [7.838, 7.169, 0.162], [8.541, 7.511, 6.616], [6.335, 12.337, 1.271], [5.743, 2.625, 2.585], [8.243, 5.438, 2.63], [11.767, 6.993, 1.064], [9.287, 5.591, 12.59], [5.374, 6.169, 13.328], [1.987, 11.332, 11.563], [1.316, 10.414, 4.778], [14.194, 12.613, 12.892], [9.355, 1.831, 13.923], [13.022, 13.402, 3.029], [11.043, 7.759, 8.144], [2.956, 3.592, 2.146], [0.782, 6.007, 3.147], [13.266, 2.527, 6.163], [12.479, 10.621, 11.672], [13.812, 12.447, 5.64], [12.782, 4.875, 4.325], [11.07, 7.911, 12.802], [5.064, 1.413, 13.411], [9.743, 7.57, 3.966], [0.824, 7.359, 11.038], [1.896, 13.938, 5.154], [4.578, 0.185, 1.577], [7.976, 1.641, 5.195], [11.727, 1.396, 3.925], [14.296, 5.832, 0.353], [5.151, 2.55, 8.059], [8.196, 3.804, 9.475], [12.822, 7.342, 5.869], [1.432, 1.109, 2.269], [13.057, 3.17, 14.341], [4.228, 7.895, 6.36], [12.862, 5.933, 11.794], [6.757, 11.597, 4.117], [5.687, 12.879, 7.716]], "Se": [[1.728, 3.963, 8.601], [2.563, 5.892, 5.88], [8.524, 6.965, 10.343], [14.1, 13.802, 8.798], [4.492, 8.522, 12.294], [10.737, 12.052, 2.772], [9.421, 11.155, 13.594], [3.796, 12.667, 13.092], [1.933, 11.946, 1.895], [2.945, 12.869, 7.479], [5.757, 13.872, 5.246], [10.652, 10.829, 6.239], [6.071, 6.324, 3.712], [6.336, 3.464, 0.166], [8.314, 9.439, 2.857], [14.154, 9.529, 9.939], [13.668, 2.671, 2.473], [5.695, 3.959, 10.186], [8.483, 1.244, 2.535], [3.649, 6.679, 0.819], [4.705, 11.248, 9.995], [13.617, 2.356, 11.107], [9.931, 14.397, 5.718], [9.63, 3.72, 5.638], [4.314, 9.552, 3.569], [5.797, 4.307, 6.237], [6.316, 10.4, 6.975], [12.698, 9.283, 2.105], [10.244, 2.038, 11.43], [2.287, 4.286, 12.273], [1.075, 1.082, 14.086], [7.208, 13.805, 11.764], [2.999, 0.911, 10.528], [10.58, 13.943, 8.681], [4.926, 7.303, 8.844], [7.544, 1.485, 8.309], [8.931, 11.099, 9.741], [10.564, 3.957, 0.526], [1.033, 9.093, 13.912], [11.173, 0.103, 0.11], [1.364, 2.025, 5.488]]}}, "run_times": ["melt and quench on a learned NEP in LAMMPS, and an anneal on PET-MAD-S 1.6, 6 runs (98 to 102 atoms): 1,108 to 1,361 s each on 4 vCPUs (AMD EPYC).", "r²SCAN+rVV10 relaxation in VASP, 6 runs (98 to 102 atoms): 443 to 3,405 s each on 16 vCPUs (AMD EPYC, Intel Xeon).", "r²SCAN response to a field in VASP, 4 runs (98 to 102 atoms): 1,891 to 5,380 s each on 16 vCPUs (AMD EPYC).", "r²SCAN+rVV10 force constants in VASP, 4 runs (98 to 102 atoms): 525 to 685 s each on 16 vCPUs (AMD EPYC, Intel Xeon).", "r²SCAN+rVV10 elastic constants in VASP, 6 runs (98 to 102 atoms): 970 to 2,242 s each on 16 vCPUs (AMD EPYC, Intel Xeon).", "HSE06 levels in VASP, 4 runs (98 to 102 atoms): 185 to 273 s each on 16 vCPUs (AMD EPYC, Intel Xeon).", "r²SCAN optical spectrum in VASP, 4 runs (98 to 102 atoms): 380 to 731 s each on 16 vCPUs (AMD EPYC, Intel Xeon)."]}